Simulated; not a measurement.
{"formula": "Fe3Ga", "space_group": "Fm-3m", "property": "relaxed structure and ground state", "method": {"name": "BLYP", "program": "dft", "in_general": "The crystal is relaxed with density functional theory in a plane-wave PAW code, using BLYP, a GGA functional, with spin. DFT starts from a learned potential's guess (PET-MAD or PET-OMat) where that lies near the starting structure, and from the starting structure too where the guess goes far. A few collinear magnetic orders are tried wherever a moment survives, and the relaxation keeps the starting symmetry unless such an order lowers it. All this is at 0 K, for perfectly ordered crystals, without zero-point energy, spin–orbit coupling, a Hubbard U or long-range dispersion forces.", "caveats": ["Fe–Ga crystals of this composition are usually body-centred cubic, and only partly ordered. This is their fully ordered form, in Fm-3m, with the same cubic axes."]}, "values": {"volume_Å3_per_atom": 12.54, "density_g_per_cm3": 7.86, "formation_energy_eV_per_atom": -0.007, "band_gap_eV": 0.0, "magnetic_order": "ferromagnetic", "net_spin_moment_μB_per_formula_unit": 6.39, "largest_atomic_spin_moment_μB": 2.43}, "structure": {"cell": {"a": 5.854}, "sites": [["Fe", "4a", 0, 0, 0], ["Fe", "8c", 0.25, 0.25, 0.25], ["Ga", "4b", 0.5, 0.5, 0.5]], "relaxed_in": "BLYP", "starting_structure": "a calculated one from the Materials Project", "before_relaxation": {"space_group": "Fm-3m", "cell": {"a": 5.783}, "sites": [["Fe", "4a", 0, 0, 0], ["Fe", "8c", 0.25, 0.25, 0.25], ["Ga", "4b", 0.5, 0.5, 0.5]]}}, "notes_on_the_results": {"notes": ["Relaxed Fe₃Ga: space group Fm-3m, 4 atoms in the primitive cell, 12.54 Å³ per atom, 7.86 g/cm³", "Neighbours: Fe1 has 8 Fe at 2.53 Å and 6 Ga at 2.93 Å. Fe2 has 10 Fe (4 at 2.53 and 6 at 2.93 Å) and 4 Ga at 2.53 Å. Ga has 14 Fe (8 at 2.53 and 6 at 2.93 Å).", "Formation energy: −0.007 eV per atom, from ferromagnetic bcc Fe (space group Im-3m) and α-Ga (space group Cmce).", "Magnetism: ferromagnetic, with a net moment of 6.39 μB per formula unit (μ₀M = 1.485 T). The moments within atomic spheres, whose radii are about 0.4 of each atom's shortest bond and so grow with it, are Fe1 2.43, Fe2 2.10, Ga −0.08 μB.", "This is the lowest state found from 14 collinear starts. On the structure relaxed from parallel spins, rougher runs with fewer k-points give the states these energies in meV per Fe, by the share of pairs that are opposed: parallel, 0; 1/4 of Fe1–Fe2 at 2.53 Å and half of Fe2–Fe2 at 2.93 Å, +64; 1/4 of Fe1–Fe2 at 2.53 Å and 1/3 of Fe2–Fe2 at 2.93 Å, +68. With each relaxed and with the full k-points, the best other state of this shape lies 61 meV per Fe higher. One opposed order ends in a cell of another shape, which differs from this one by a strain of up to 12%, and lies 38 meV per Fe above this state. That isn't a coupling of the spins, and isn't counted as one. An order that turns over less often, as with two layers up and two down, or unevenly, as with one spin in four, lies closer to parallel spins, at +38 meV per Fe with the full k-points, but isn't counted as the best other state. The list leaves out further states, from +89 up.", "Band gap (BLYP): none, so it is a metal. The density of states at the Fermi level, averaged over about 0.1 eV, is 1.07 per eV per atom. Its spin polarisation is 48%, in favour of the minority spin."]}, "run_times": {"this_calculation": ["BLYP single point, 14 runs: from 5 s (4 atoms, 9×9×9 k-mesh, light settings) to 27 s (16 atoms, 216 k-points, spin-polarised, light settings) on 4 vCPUs (Intel Xeon), summing to 2.6 min.", "BLYP single point (16 atoms, 480 k-points, spin-polarised): 15 s on 16 vCPUs (Intel Xeon).", "BLYP relaxation, 2 runs (4 atoms, spin-polarised): 12 s (9×9×9 k-mesh, 5 steps) and 23 s (16×16×16 k-mesh, 4 steps) on 4 vCPUs (Intel Xeon).", "BLYP relaxation, 5 runs (spin-polarised): from 4 s (8 atoms, 392 k-points, 2 steps) to 34 s (16 atoms, 210 k-points, 10 steps) on 16 vCPUs, summing to 75 s.", "BLYP single point, 3 runs (spin-polarised, light settings): from 53 s (4 atoms, 9×9×9 k-mesh) to 90 s (8 atoms, 432 k-points) on 4 vCPUs (Intel Xeon), summing to 3.4 min.", "BLYP single point with band energies (4 atoms, 16×16×16 k-mesh, bands at 145 k-points, spin-polarised): 14 s on 4 vCPUs (Intel Xeon).", "Together these used 52 vCPU-minutes."]}}